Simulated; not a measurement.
{"formula": "LiCrBr4", "space_group": "P2/m", "property": "phonon spectrum", "method": {"name": "harmonic phonons by finite displacements in r²SCAN+U+rVV10", "program": "The DFT code for the forces and phonopy 4.13 for the interpolation, with our own scripts for the force constants and sums", "known_error": "In our tests of r²SCAN on magnetic insulators, mostly with a U, the highest optical frequency at Γ, without any longitudinal shift, was typically 1% from the measured one and at worst 35% (17 crystals), and the entropy, which lacks the spins' part, up to 22% too low (4)."}, "notes": ["The force constants are from frozen waves at 8 distinct wavevectors, on a superlattice that is at least 7 Å across.", "The LO–TO splitting is from Born charges and ε∞ found by perturbation theory with PBEsol+U, on the crystal as relaxed in PBEsol+U, with a U of 2.8 eV on Cr, so the longitudinal modes and the highest frequency are less sure than the rest.", "The optical frequencies at Γ are without the shift of the longitudinal modes.", "The sums over the modes are given whether or not the crystal survives to each temperature, and leave out anharmonicity, thermal expansion and the spins' part.", "An instability between the calculated wavevectors could be missed, as could a weak one to a uniform strain.", "The Debye temperature is that of a Debye spectrum with the same mean frequency, and can lie far from the usual one, which rests on the sound waves.", "The dispersion's lines are in the reciprocal axes of the conventional cell, and run from Γ up to the wave that doubles the primitive cell. A point with * is interpolated, which is least sure for the lowest branches, and can make a real mode imaginary. At ζ = 0 the longitudinal modes have their shift for that direction. On a superlattice under 10 Å across, a low mode with * can be off by half or more, as one was in our test of HfVGe.", "Wavevectors q are in the reciprocal axes of the conventional cell.", "The remaining notes are on the crystal's structure and ground state.", "In our tests on five chlorides and bromides, the gap in r²SCAN with a U was up to 1.5 eV too narrow.", "r²SCAN+U+rVV10 can choose the wrong magnetic order, or give one to a crystal that really has none."], "caution": "Some of these results are doubtful; see the notes after them.", "values": {"has_imaginary_modes": false, "highest_frequency_cm-1": 344, "optical_frequencies_at_gamma_cm-1": [84, 87, 100, 101, 133, 134, 136, 149, 176, 223, 226, 246, 248, 307, 320], "highest_longitudinal_frequency_at_gamma_cm-1": 344, "frequencies_at_zone_boundary_cm-1": {"q = (1/2, 0, 0)": [23, 24, 47, 79, 87, 93, 96, 133, 134, 138, 149, 175, 222, 227, 246, 249, 311, 330], "q = (0, 0, 1/2)": [38, 39, 44, 63, 72, 106, 119, 124, 133, 136, 151, 174, 222, 245, 256, 277, 294, 342], "q = (1/2, 0, 1/2)": [41, 45, 54, 65, 73, 102, 113, 118, 134, 139, 153, 171, 222, 245, 262, 279, 285, 314], "q = (1/2, 1/2, 0)": [67, 81, 94, 102, 109, 117, 129, 130, 140, 142, 149, 170, 222, 233, 269, 274, 275, 299], "q = (0, 1/2, 0)": [74, 77, 91, 104, 117, 120, 124, 128, 139, 143, 147, 169, 222, 232, 264, 272, 278, 301], "q = (1/2, 1/2, 1/2)": [77, 87, 90, 93, 97, 102, 133, 137, 138, 146, 146, 173, 222, 226, 242, 252, 304, 321], "q = (0, 1/2, 1/2)": [85, 86, 89, 90, 105, 106, 128, 138, 139, 142, 145, 172, 222, 225, 243, 252, 306, 323]}, "dispersion_cm-1": {"(ζ, 0, 0)": {"ζ = 0": [0, 0, 0, 84, 87, 100, 101, 133, 135, 136, 149, 176, 223, 226, 246, 248, 310, 329], "ζ = 1/8*": [8, 9, 17, 83, 87, 99, 100, 133, 134, 137, 149, 176, 223, 226, 246, 248, 311, 329], "ζ = 1/4*": [16, 16, 33, 81, 87, 97, 98, 133, 134, 138, 149, 175, 223, 227, 246, 249, 311, 329], "ζ = 3/8*": [21, 22, 43, 80, 87, 94, 97, 133, 133, 138, 149, 175, 222, 227, 246, 249, 311, 329], "ζ = 1/2": [23, 24, 47, 79, 87, 93, 96, 133, 134, 138, 149, 175, 222, 227, 246, 249, 311, 330]}, "(0, ζ, 0)": {"ζ = 0": [0, 0, 0, 84, 87, 100, 101, 133, 134, 136, 149, 176, 226, 232, 248, 292, 307, 320], "ζ = 1/8*": [21, 26, 48, 86, 89, 104, 109, 131, 134, 135, 148, 175, 226, 240, 247, 294, 300, 313], "ζ = 1/4*": [42, 52, 86, 92, 94, 111, 126, 129, 130, 137, 145, 171, 224, 244, 257, 284, 297, 298], "ζ = 3/8*": [62, 72, 94, 99, 112, 118, 122, 128, 139, 141, 145, 168, 224, 236, 269, 272, 279, 300], "ζ = 1/2": [74, 77, 91, 104, 117, 120, 124, 128, 139, 143, 147, 169, 222, 232, 264, 272, 278, 301]}, "(0, 0, ζ)": {"ζ = 0": [0, 0, 0, 84, 87, 100, 101, 133, 135, 136, 149, 176, 223, 228, 246, 289, 311, 342], "ζ = 1/8*": [8, 13, 21, 79, 85, 101, 105, 133, 135, 135, 150, 176, 223, 230, 246, 289, 308, 342], "ζ = 1/4*": [17, 25, 40, 69, 80, 103, 111, 131, 133, 135, 150, 175, 223, 237, 245, 291, 300, 342], "ζ = 3/8*": [28, 35, 50, 61, 75, 105, 117, 127, 133, 135, 151, 174, 222, 245, 248, 285, 294, 342], "ζ = 1/2": [38, 39, 44, 63, 72, 106, 119, 124, 133, 136, 151, 174, 222, 245, 256, 277, 294, 342]}}, "density_of_states": {"bin_width_cm-1": 20, "percent_of_modes": [0, 2, 5, 8, 10, 11, 16, 8, 6, 0, 0, 8, 9, 4, 4, 6, 1, 0]}, "mean_frequency_cm-1": 162, "mean_frequency_by_element_cm-1": {"Li": 263, "Cr": 229, "Br": 120}, "debye_temperature_of_the_mean_frequency_K": 310, "widest_gap_cm-1": 46, "branch_groups": [{"branches": 11, "range_cm-1": [0, 153], "kinetic_energy_percent": {"Br": 94}}, {"branches": 1, "range_cm-1": [168, 176], "kinetic_energy_percent": {"Br": 100}}, {"branches": 6, "range_cm-1": [222, 344], "kinetic_energy_percent": {"Li": 48, "Cr": 41, "Br": 12}}], "zero_point_energy_meV_per_atom": 30.1, "vibrational_free_energy_meV_per_atom": {"50 K": 29, "100 K": 25, "200 K": 4, "298 K": -28, "600 K": -169, "1000 K": -414}, "vibrational_entropy_J_per_K_mol_atoms": {"50 K": 4.6, "100 K": 13.1, "200 K": 26.5, "298 K": 35.6, "600 K": 52.4, "1000 K": 65.1}, "isochoric_heat_capacity_J_per_K_mol_atoms": {"50 K": 8.3, "100 K": 16.2, "200 K": 21.9, "298 K": 23.5, "600 K": 24.6, "1000 K": 24.8}, "isochoric_specific_heat_at_298_K_J_per_g_K": 0.372, "mean_on_site_force_constant_N_per_m": {"Li": 29, "Cr": 178, "Br": 79}, "rms_displacement_along_one_axis_at_298_K_Å": {"Li": 0.164, "Cr": 0.103, "Br": 0.118}, "rms_displacement_along_one_axis_at_0_K_Å": {"Li": 0.101, "Cr": 0.044, "Br": 0.047}, "rms_displacement_by_axis_at_298_K_Å": {"Li": {"a": 0.189, "b": 0.152, "c": 0.147}, "Cr": {"a": 0.113, "b": 0.092, "c": 0.104}, "Br": {"a": 0.124, "b": 0.111, "c": 0.119}}}, "structure": {"cell": {"a": 6.07, "b": 3.701, "c": 6.519, "beta": 89.93}, "sites": [["Li", "1a", 0, 0, 0], ["Cr", "1f", 0, 0.5, 0.5], ["Br", "2m", 0.2369, 0, 0.3475], ["Br", "2n", 0.2382, 0.5, 0.8127]], "relaxed_in": "r²SCAN+U+rVV10 (U = 1 eV on Cr)", "starting_structure": "a calculated one from the Alexandria database"}, "ground_state": {"method": "r²SCAN+U+rVV10", "program": "dft", "energy_above_hull_meV_per_atom": 23, "magnetic_order": "antiferromagnetic"}, "notes_on_the_results": {"notes": ["The zone's boundary is listed only where a wave doubles the cell. The softest mode there has 83% of its kinetic energy on Br and 15% on Cr, and moves the atoms mostly along c.", "The displacements are rough, since they rest on long waves that slide layers, chains or molecules past one another.", "The forces are those of its calculated antiferromagnetic order at 0 K."]}, "run_times": {"this_property": ["r²SCAN+U+rVV10 single point, 59 runs (spin-polarised): from 9 s (12 atoms, 96 k-points) to 45 s (24 atoms, 48 k-points) on 16 vCPUs, summing to 21 min.", "PBEsol+U single point (12 atoms, 30 k-points, spin-polarised): 10 s on 4 vCPUs (Intel Xeon).", "PBEsol+U relaxation (12 atoms, 30 k-points, spin-polarised, 7 steps): 24 s on 4 vCPUs (Intel Xeon).", "PBEsol+U relaxation (12 atoms, 120 k-points, spin-polarised, 2 steps): 10 s on 16 vCPUs (Intel Xeon).", "PBEsol+U single point with band energies, 2 runs (12 atoms, 120 k-points, spin-polarised): 14 s (bands at 35 k-points) and 20 s (bands at 80 k-points) on 16 vCPUs (Intel Xeon).", "PBEsol+U DFPT permittivity and Born charges with their ground state (12 atoms, 84 k-points, further k-points of its own for the field's response, spin-polarised): 64 s on 16 vCPUs (Intel Xeon).", "phonopy, phonon spectrum and thermal properties from given force constants (6 atoms): 3 s on 4 vCPUs (Intel Xeon).", "phonopy, phonon density of states from given force constants (6 atoms): 2 s on 4 vCPUs (Intel Xeon).", "phonopy, phonon dispersion from given force constants (6 atoms): 2 s on 4 vCPUs (Intel Xeon).", "Together these used 6.2 vCPU-hours."]}}